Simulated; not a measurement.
{"formula": "ZrTi3Fe2", "space_group": "P4/mmm", "property": "magnetic ordering temperature, exchange couplings and magnons", "method": {"name": "r²SCAN linear response, with a classical Monte Carlo", "program": "The DFT code and UppASD 6.0.2"}, "notes": ["The spins are turned slightly, with all the electrons free to relax, and the energy is mapped on E = −Σ J e·e over pairs of unit vectors, so a positive J favours parallel spins.", "The Curie–Weiss temperature is much rougher than an ordering temperature, and can have the wrong sign where couplings compete.", "A coupling's neighbours are the number of such pairs that an atom of its first site has, on average.", "An element's sites are numbered as they come in the structure.", "The remaining notes are on the crystal's structure and ground state.", "r²SCAN puts the magnetic metals Cr, Fe and Co too low in energy beside many of their compounds, so one that has been made can seem unstable, most of all where that element is among its competing phases.", "r²SCAN can give a metal moments that are too large, or that the real one lacks, and can choose the wrong order."], "caution": "Some of these results are doubtful; see the notes after them.", "structure": {"cell": {"a": 3.036, "c": 10.119}, "sites": [["Zr", "1a", 0, 0, 0], ["Ti", "1d", 0.5, 0.5, 0.5], ["Ti", "2h", 0.5, 0.5, 0.2149], ["Fe", "2g", 0, 0, 0.3521]], "relaxed_in": "r²SCAN", "starting_structure": "a calculated one from the Alexandria database"}, "values": {"curie_temperature_K": 639, "mean_field_temperature_K": 811, "curie_weiss_temperature_K": 811, "model_keeps_the_order": true, "magnon_bandwidth_meV": 470, "mean_spins_by_hirshfeld_partitioning_μB": {"Fe": 1.35}, "chief_couplings": [{"pair": "Fe–Fe", "distance_Å": 2.99, "neighbours": 1, "J_meV": 20.8}, {"pair": "Fe–Fe", "distance_Å": 3.04, "neighbours": 4, "J_meV": 31.0}, {"pair": "Fe–Fe", "distance_Å": 4.26, "neighbours": 4, "J_meV": 2.3}, {"pair": "Fe–Fe", "distance_Å": 4.29, "neighbours": 4, "J_meV": 3.2}, {"pair": "Fe–Fe", "distance_Å": 6.07, "neighbours": 4, "J_meV": 5.3}, {"pair": "Fe–Fe", "distance_Å": 7.13, "neighbours": 1, "J_meV": 5.3}]}, "ground_state": {"method": "r²SCAN", "program": "dft", "energy_above_hull_meV_per_atom": 58, "magnetic_order": "ferrimagnetic"}, "notes_on_the_results": {"notes": ["In this calculation it is a metal. The moments on Ti1 (0.90 μB) and Ti2 (0.66 μB) count as induced, and not as spins. Induced moments are by Hirshfeld's partitioning. The spins of Fe are given the atoms' own moments, by Hirshfeld's partitioning, since the DFT code's figure for the moment that turns with each is much smaller, or of the other sign. The magnons depend on that choice, and are rough.", "All of one atom's couplings add up to: Fe +210 meV. The model fades them out between 12 and 24 Å, and each sum is of the faded ones, though the chief couplings are given whole.", "In the model this order is stable against every small turn, so no spiral, canting or other order lies lower.", "The magnons are from linear spin-wave theory without anisotropy, and the stiffness D of ħω = Dq² is 6170 meV Å², the geometric mean of three principal values that run from 5200 to 6700. That is an exchange stiffness A of 11 pJ/m. The stiffness is for the crystal's own net moment, which is 0.15 times the sum of the model's spins. With the two so far apart, neither stiffness is given as a value. The higher magnons would be broadened by the electrons' spin flips.", "The response is on a k-mesh of 972 points, with a smearing of 0.1 eV.", "A metal's distant couplings converge slowly. In our test on 142 metals of up to 16 atoms, by the force theorem, a k-mesh 1.5 times as fine, with the couplings faded out by 36 Å, changed the mean-field temperature by a median 1%. It changed those stiffnesses and magnon speeds that we would give as values by a median 3%, and one in ten by over 14%, and it reversed the order's stability against small turns in 9 of the metals."]}, "run_times": {"this_property": ["r²SCAN single point (6 atoms, 243 k-points, spin-polarised, light settings): 14 s on 4 vCPUs (Intel Xeon).", "r²SCAN single point with exchange couplings (6 atoms, 972 k-points, spin-polarised): 10 min on 4 vCPUs (Intel Xeon).", "UppASD, classical Heisenberg Monte Carlo temperature scan with the model's ground state and spin waves (2 spins and 1,249 couplings per cell, supercells of some thousands of spins): 3.8 min on 4 vCPUs (AMD EPYC).", "Together these used 57 vCPU-minutes."]}}